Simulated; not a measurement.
{"material": "CdTe/InSb on CdTe(110)", "family": "junctions between semiconductors of different families", "design": {"substrate": "CdTe", "face": "110", "first": "CdTe", "second": "InSb"}, "junction": "CdTe/InSb on CdTe(110)", "substrate": "CdTe", "face": "110", "method": "VASP. Each layer is strained to the substrate's lattice and relaxed in r²SCAN+rVV10. Its band edges are HSE06's, plus the shift that spin–orbit coupling gives the valence edge in r²SCAN. A superlattice of the two, relaxed in r²SCAN, lines them up. An alloy's conduction edge is the centre of its lowest unfolded valley.", "check_against_measurements": {"summary": "Against 14 measured junctions between families, the barrier for holes missed by 0.38 eV on average and by up to 0.75. Ten have germanium or its tin alloy as one side, six of them from one laboratory, and all ten steps came out too large in size. Only two join a III–V to a II–VI, and both came out about 0.2 eV too small. The other two, with silicon and copper chloride, came out 0.6 eV too small, and silicon-rich layers were left out of these rules after that was seen. Ten were measured on (001), where the offset depends on the interface's make-up, and all were calculated on (110). Barriers for electrons missed by 0.34 on average, their changes were no better than predicting none, and the gaps weren't scored.", "properties": {"barrier for holes": {"bar": "missed, with values 0.38 eV off on average against a bar of 0.34, though its error in a change is 0.17 where predicting no change has 0.49", "least_change_taken_as_resolved": "0.65 eV"}}, "failed": {"barrier for electrons": "an error in a change of 0.34 eV, against a bar of 0.17 and 0.33 for predicting no change"}}, "limits": "The atoms are at rest and the interfaces abrupt. Each layer is taken as coherent and uniform, whether or not it could be grown so. This method's gaps are mostly too small, by up to about 0.3 eV in cubic III–V compounds, 0.5 in cubic II–VI ones and 0.9 in ZnO, so it can close a narrow gap that is really open. Real interfaces between families mix and dope each other, which is left out.", "definition": "A barrier is the step in energy that a carrier meets in passing from the first layer into the second, as the mean of the superlattice's two interfaces. For electrons it is the second layer's conduction edge less the first's, and for holes the first layer's valence edge less the second's.", "barriers_eV": {"HSE06": {"electrons": -0.482, "holes": -0.743}, "HSE06 with spin–orbit coupling": {"electrons": -0.482, "holes": -0.709}}, "alignment_as_calculated": "of type I, with both carriers in the second layer, though its smaller barrier is near enough to zero for the method's error to change the type", "first_layer": {"material": "CdTe", "cell": "four atoms", "unstrained_a_by_Vegards_law_A": 6.528, "mean_strain_in_plane_percent": 0.0, "strain_along_growth_axis_percent": -0.0, "mean_tensile_stress_in_plane_GPa": 0.0, "mean_bond_lengths_A": {"Cd–Te": 2.827}, "band_gap_eV": {"HSE06": 1.531, "HSE06 with spin–orbit coupling": 1.266}, "HSE06_valleys_above_conduction_edge_eV": {"Γ": [0.0], "L": [1.07, 1.07, 1.07, 1.07], "X": [1.78, 1.78, 1.78], "Δ": [1.79, 1.79, 1.79]}, "r2SCAN_splitting_of_top_two_valence_bands_eV": 0.0, "structure_before_relaxing": {"cell_A": [[4.616, 0.0, 0.0], [0.0, 6.528, 0.0], [0.0, 0.0, 4.616]], "symbols": ["Cd", "Te", "Cd", "Te"], "positions_A": [[0.0, 0.0, 1.154], [0.0, 1.632, 3.462], [2.308, 3.264, 3.462], [2.308, 4.896, 1.154]]}, "structure_after_relaxing": {"cell_A": [[4.616, 0.0, 0.0], [0.0, 6.528, 0.0], [0.0, 0.0, 4.616]], "symbols": ["Cd", "Te", "Cd", "Te"], "positions_A": [[0.0, 0.0, 1.154], [0.0, 1.632, 3.462], [2.308, 3.264, 3.462], [2.308, 4.896, 1.154]]}}, "second_layer": {"material": "InSb", "cell": "four atoms", "unstrained_a_by_Vegards_law_A": 6.527, "mean_strain_in_plane_percent": 0.02, "strain_along_growth_axis_percent": -0.01, "mean_tensile_stress_in_plane_GPa": 0.0, "mean_bond_lengths_A": {"In–Sb": 2.826}, "band_gap_eV": {"HSE06": 0.306, "HSE06 with spin–orbit coupling": 0.076}, "HSE06_valleys_above_conduction_edge_eV": {"Γ": [-0.0], "L": [0.74, 0.74, 0.74, 0.74], "Δ": [1.42, 1.42, 1.43], "X": [1.55, 1.55, 1.55]}, "r2SCAN_splitting_of_top_two_valence_bands_eV": 0.001, "structure_before_relaxing": {"cell_A": [[4.616, 0.0, 0.0], [0.0, 6.528, 0.0], [0.0, 0.0, 4.615]], "symbols": ["In", "Sb", "In", "Sb"], "positions_A": [[0.0, 0.0, 1.154], [0.0, 1.632, 3.461], [2.308, 3.264, 3.461], [2.308, 4.896, 1.154]]}, "structure_after_relaxing": {"cell_A": [[4.616, 0.0, 0.0], [0.0, 6.528, 0.0], [0.0, 0.0, 4.615]], "symbols": ["In", "Sb", "In", "Sb"], "positions_A": [[0.0, 0.0, 1.154], [0.0, 1.632, 3.461], [2.308, 3.264, 3.461], [2.308, 4.896, 1.154]]}}, "superlattice_before_relaxing": {"cell_A": [[4.616, 0.0, 0.0], [0.0, 6.528, 0.0], [0.0, 0.0, 36.923]], "symbols": ["Cd", "Te", "Cd", "Te", "Cd", "Te", "Cd", "Te", "Cd", "Te", "Cd", "Te", "Cd", "Te", "Cd", "Te", "In", "Sb", "In", "Sb", "In", "Sb", "In", "Sb", "In", "Sb", "In", "Sb", "In", "Sb", "In", "Sb"], "positions_A": [[4.616, 0.0, 1.154], [4.616, 1.632, 3.462], [2.308, 3.264, 3.462], [2.308, 4.896, 1.154], [4.616, 0.0, 5.77], [4.616, 1.632, 8.078], [2.308, 3.264, 8.078], [2.308, 4.896, 5.77], [4.616, 0.0, 10.386], [4.616, 1.632, 12.694], [2.308, 3.264, 12.694], [2.308, 4.896, 10.386], [4.616, 0.0, 15.002], [4.616, 1.632, 17.31], [2.308, 3.264, 17.31], [2.308, 4.896, 15.002], [4.616, 0.0, 19.618], [4.616, 1.632, 21.925], [2.308, 3.264, 21.925], [2.308, 4.896, 19.618], [4.616, 0.0, 24.233], [4.616, 1.632, 26.54], [2.308, 3.264, 26.54], [2.308, 4.896, 24.233], [4.616, 0.0, 28.847], [4.616, 1.632, 31.155], [2.308, 3.264, 31.155], [2.308, 4.896, 28.847], [4.616, 0.0, 33.462], [4.616, 1.632, 35.77], [2.308, 3.264, 35.77], [2.308, 4.896, 33.462]]}, "superlattice_after_relaxing": {"cell_A": [[4.616, 0.0, 0.0], [0.0, 6.528, 0.0], [0.0, 0.0, 36.923]], "symbols": ["Cd", "Te", "Cd", "Te", "Cd", "Te", "Cd", "Te", "Cd", "Te", "Cd", "Te", "Cd", "Te", "Cd", "Te", "In", "Sb", "In", "Sb", "In", "Sb", "In", "Sb", "In", "Sb", "In", "Sb", "In", "Sb", "In", "Sb"], "positions_A": [[4.616, -0.005, 1.102], [4.616, 1.556, 3.471], [2.308, 3.186, 3.466], [2.308, 4.84, 1.157], [4.616, -0.059, 5.781], [4.616, 1.581, 8.084], [2.308, 3.213, 8.075], [2.308, 4.837, 5.761], [4.616, -0.051, 10.389], [4.616, 1.573, 12.703], [2.308, 3.205, 12.682], [2.308, 4.845, 10.38], [4.616, -0.078, 14.998], [4.616, 1.576, 17.307], [2.308, 3.259, 17.362], [2.308, 4.82, 14.993], [4.616, -0.015, 19.698], [4.616, 1.717, 21.924], [2.308, 3.348, 21.925], [2.308, 4.917, 19.588], [4.616, 0.067, 24.225], [4.616, 1.696, 26.535], [2.308, 3.327, 26.544], [2.308, 4.963, 24.24], [4.616, 0.063, 28.843], [4.616, 1.699, 31.147], [2.308, 3.331, 31.162], [2.308, 4.96, 28.852], [4.616, 0.084, 33.463], [4.616, 1.653, 35.799], [2.308, 3.249, 35.689], [2.308, 4.981, 33.463]]}, "run_times": ["r²SCAN+rVV10 relaxation of a strained layer in VASP, 2 runs (4 atoms): 74 to 114 s each on 16 vCPUs (AMD EPYC, Intel Xeon).", "r²SCAN and HSE06 levels of a strained layer in VASP, 2 runs (4 atoms): 145 to 298 s each on 16 vCPUs (AMD EPYC).", "r²SCAN levels of a strained layer, without and with spin–orbit coupling, in VASP, 2 runs (4 atoms): 95 to 97 s each on 16 vCPUs (AMD EPYC).", "r²SCAN relaxation of the superlattice in VASP (32 atoms): 1,378 s on 16 vCPUs (AMD EPYC)."]}